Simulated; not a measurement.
{"formula": "Hf4Ni15Sn", "space_group": "P4/mmm", "property": "Bader charges", "method": {"name": "r²SCAN, with Bader's analysis of the density", "program": "our DFT code", "known_error": "In our tests on over 100 crystals, our DFT code's and VASP's mean charges of an element differed by 0.01 e in the median, and by about 0.3 e at most, in perchlorates, where our DFT code's match a calculation with all the electrons."}, "notes": ["Sites are numbered by element in the order of the structure's list, and are given only where an element's atoms differ by 0.05 e or more.", "A Bader charge is not an oxidation state: in a salt it's usually smaller, and in an alloy it also counts how the atoms share the space.", "Our own script averages the atoms' charges, and gives any maximum of the density on a bond between two like atoms of a non-metal or metalloid to those atoms.", "Electrons between the atoms, as in an electride, count as an atom's unless the density has a maximum there.", "The values leave out spin–orbit coupling."], "values": {"mean_charges_e": {"Hf": 1.6, "Ni": -0.46, "Sn": 0.55}, "charges_of_unlike_sites_e": {"Ni1": -0.21, "Ni2": -0.53, "Ni3": -0.51, "Ni4": -0.53, "Ni5": -0.37, "Ni6": -0.53}, "mean_basin_volumes_Å3": {"Hf": 11.9, "Ni": 12.6, "Sn": 14.9}}, "structure": {"cell": {"a": 3.692, "c": 18.447}, "sites": [["Hf", "2g", 0, 0, 0.1991], ["Hf", "2g", 0, 0, 0.3995], ["Ni", "1c", 0.5, 0.5, 0], ["Ni", "2e", 0, 0.5, 0.5], ["Ni", "2h", 0.5, 0.5, 0.1997], ["Ni", "2h", 0.5, 0.5, 0.4001], ["Ni", "4i", 0, 0.5, 0.1004], ["Ni", "4i", 0, 0.5, 0.3001], ["Sn", "1a", 0, 0, 0]], "relaxed_in": "r²SCAN", "starting_structure": "a calculated one from the Alexandria database"}, "ground_state": {"method": "r²SCAN", "program": "our DFT code", "energy_above_hull_meV_per_atom": 15, "magnetic_order": "none"}, "run_times": {"this_property": ["Our DFT code, r²SCAN single point with Bader charges (20 atoms, 900 k-points): 49 s on 16 vCPUs (AMD EPYC)."]}}